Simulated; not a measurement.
{"formula": "HfCl4", "space_group": "P2/c", "property": "dielectric response", "method": {"name": "r²SCAN perturbation theory for the field, and r²SCAN+rVV10 finite displacements for the vibrations, at 0 K", "program": "dft", "known_error": "In our tests against measurements, in r²SCAN, electronic permittivities under 5, in transition metals' compounds, were typically 10% off (4 crystals), and static ones under 20 were 4% off (85, mostly measured at room temperature)."}, "notes": ["The indices and the reflectance, at normal incidence, hold well below the gap and above the vibrations, and the polarisability is by Clausius and Mossotti's relation. A single permittivity is a mean over directions, and the single index and the reflectance follow from the mean electronic permittivity. The principal indices are listed lowest first, and the birefringence is their spread.", "Tensors have x along a and y in the plane of a and b, and a Born tensor is that of the atom at its site's listed position, with a row for each direction of the field. An element's sites are numbered in the structure's order.", "The listed frequencies are harmonic, at Γ and transverse, with each degenerate set given once. Stability away from Γ wasn't calculated.", "The values leave out spin–orbit coupling.", "The remaining notes are on the crystal's structure and ground state.", "The gap of a halide in r²SCAN+rVV10 is typically 25 to 35% too narrow, by our tests."], "values": {"static_permittivity": 5.53, "electronic_permittivity": 3.17, "ionic_permittivity": 2.36, "refractive_index": 1.78, "principal_refractive_indices": [1.729, 1.774, 1.836], "birefringence": 0.107, "reflectance_below_the_gap": 0.079, "electronic_polarisability_Å3_per_formula_unit": 13.4, "static_permittivity_tensor": [[3.99, 0, -0.97], [0, 4.57, 0], [-0.97, 0, 8.03]], "electronic_permittivity_tensor": [[2.99, 0, -0.01], [0, 3.15, 0], [-0.01, 0, 3.37]], "born_charges_e": [{"site": "Hf", "mean": 4.01, "tensor": [[3.32, 0, -0.17], [0, 3.93, 0], [-0.18, 0, 4.78]]}, {"site": "Cl1", "mean": -1.08, "tensor": [[-0.97, 0.05, 0.46], [0.04, -0.88, -0.57], [0.51, -0.71, -1.4]]}, {"site": "Cl2", "mean": -0.92, "tensor": [[-0.69, -0.45, -0.37], [-0.53, -1.09, -0.62], [-0.42, -0.56, -0.99]]}], "infrared_active_frequencies_cm-1": [57, 92, 98, 119, 129, 161, 198, 223, 266, 290, 371, 377], "permittivity_that_each_adds": [0.22, 0.0, 0.46, 0.49, 0.13, 0.01, 0.23, 0.12, 0.33, 0.13, 0.16, 0.08], "other_optical_frequencies_cm-1": [43, 74, 83, 88, 93, 111, 126, 128, 148, 215, 230, 289, 297, 370, 391], "highest_polar_longitudinal_frequency_cm-1": 399}, "structure": {"cell": {"a": 6.282, "b": 7.313, "c": 6.172, "beta": 108.92}, "sites": [["Hf", "2e", 0, 0.1646, 0.25], ["Cl", "4g", 0.2292, 0.1094, 0.9966], ["Cl", "4g", 0.2557, 0.3661, 0.4829]], "relaxed_in": "r²SCAN+rVV10", "starting_structure": "a measured one from the Crystallography Open Database"}, "ground_state": {"method": "r²SCAN+rVV10", "program": "dft", "energy_above_hull_meV_per_atom": 0, "magnetic_order": "none"}, "notes_on_the_results": {"notes": ["Of the 2.36 that the ions add to the mean permittivity, 0.49 comes from the vibration at 119 cm⁻¹ (kinetic energy 77% Cl and 23% Hf), 0.46 from that at 98 cm⁻¹ (82% Cl and 18% Hf) and 0.33 from that at 266 cm⁻¹ (76% Cl and 24% Hf). The lowest vibration that adds 0.1 or more is at 57 cm⁻¹ (98% Cl), and adds 0.22. The polar vibrations' mean frequency, weighted by what each adds and taken over inverse squares, is 116 cm⁻¹.", "The lowest optical vibration's kinetic energy is 58% Cl and 42% Hf, and the highest one's 88% Cl and 12% Hf.", "The structure's symmetry forbids piezoelectricity."]}, "run_times": {"this_property": ["r²SCAN+rVV10 finite-difference Γ-point phonons with their ground state (10 atoms, 40 k-points): 43 s on 16 vCPUs (AMD EPYC).", "r²SCAN DFPT permittivity and Born charges with their ground state (10 atoms, 40 k-points, further k-points of its own for the field's response): 9 s on 16 vCPUs (AMD EPYC).", "Together these used 14 vCPU-minutes."]}}